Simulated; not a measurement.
{"formula": "Cu4Al", "space_group": "P2_1/m", "property": "optical response and colour of a metal", "method": {"name": "r²SCAN", "program": "dft", "known_error": "In our tests on 21 metals, its reflectance near 633 nm missed the measured one by 4 percentage points in the median, but by 19 to 28 in copper, TiN and AuAl₂, and in an earlier test by 38 in VN."}, "notes": ["The spectrum is that of independent particles, without local fields or spin–orbit coupling. The free electrons' damping isn't calculated, but taken as 0.1 eV. The transitions between bands are smeared by 0.1 eV, and their lifetimes, which would smooth peaks and dips, are left out.", "A reflectance is a flat surface's at normal incidence, and the colour is that of its mirror reflection in daylight. They and ε are means over polarisations. The film is free-standing and has that mean ε, and the sunlight is AM1.5G. The sphere is far smaller than the wavelength, and a value for a range is a mean over photon energy.", "r²SCAN puts the filled d bands of Cu too high, so any transitions from them begin too low, in a true metal by some tenths of an eV.", "The lowest plasmon is taken as the first energy at which ε₁ rises through zero with an ε₂ under 2, or under 5 if that zero is sharp. The strongest peak of energy loss can lie far higher. Over 8 eV ε₁ often grazes zero, so the plasmon can be many eV wide, and another zero could have counted. Its energy hasn't been tested against measurement."], "values": {"unscreened_plasma_energy_of_free_electrons_eV": 7.69, "least_unscreened_plasma_energy_over_polarisations_eV": 6.56, "polarisation_of_plasmon_and_onset": "in the direction in which the crystal conducts best", "lowest_plasmon_eV": 13.84, "interband_onset_eV": null, "reflectance_percent": {"450 nm": 54, "550 nm": 72, "633 nm": 86, "650 nm": 87}, "permittivity_at_633_nm": {"ε1": -18, "ε2": 7.0}, "interband_ε2": {"0.5 eV": 58, "0.75 eV": 31, "1 eV": 23, "1.25 eV": 24, "1.5 eV": 20, "2 eV": 5.8, "3 eV": 6.2, "5 eV": 6.7}, "plasmonic_quality_−ε1/ε2_at_633_nm": 2.6, "colour_CIELAB": {"L*": 89, "a*": 4, "b*": 17, "C*": 17}, "sunlight_absorbed_by_an_opaque_piece_percent": 22, "daylight_through_a_10_nm_film_percent": 43, "width_of_hyperbolic_range_eV": 0.0, "absorption_of_a_small_sphere_in_water_um2_per_um3": {"400 to 700 nm": 28, "700 to 1350 nm": 1.8}, "mean_interband_ε2_from_800_to_2500_nm": 29}, "structure": {"cell": {"a": 4.434, "b": 4.19, "c": 6.798, "beta": 109.36}, "sites": [["Cu", "2e", 0.0351, 0.25, 0.4019], ["Cu", "2e", 0.2291, 0.25, 0.7989], ["Cu", "2e", 0.6336, 0.25, 0.6018], ["Cu", "2e", 0.8344, 0.25, 1.0007], ["Al", "2e", 0.4353, 0.25, 0.2025]], "relaxed_in": "r²SCAN", "starting_structure": "a guess, made by putting other elements into another crystal's structure, and relaxing or resizing it with learned potentials"}, "ground_state": {"method": "r²SCAN", "program": "dft", "energy_above_hull_meV_per_atom": 1, "magnetic_order": "none"}, "notes_on_the_results": {"notes": ["The free electrons' plasma energy is 7.69 eV (9.0 along b, 7.3 at 8° from a and 6.6 nearly perpendicular to the ab plane). The plasmon is given for light polarised in the direction in which the crystal conducts best. With the transitions between bands, the lowest plasmon lies at 13.84 eV, where that polarisation's ε₁ rises through zero and ε₂, with the free electrons' part, is 1.2.", "Up to 8 eV, the mean ε₂ of the transitions between bands has a local peak of 9.9 at 3.7 eV. For light polarised in the direction in which the crystal conducts best, the ε₂ of the transitions between bands is already over 1 at 0.3 eV, the lowest energy that is looked at, so no onset is given. A clear window, in which it stays under 1 just above the plasmon, is looked for only where the plasmon lies under 5 eV.", "At 633 nm, depending on the polarisation, the reflectance runs from 84 to 91%, a contrast of 7 points.", "Between 0.5 and 5 eV, a small sphere of it in water absorbs with its most prominent peak at 3.02 eV, where its cross-section for each volume is 50 μm² per μm³ and ε is −3.2 + 5.6i for the polarisation that absorbs most. By 5 eV that cross-section has risen further, to 74. The sphere's plasmon needs ε₁ near −3.5 and a small ε₂.", "From 3.17 eV to 3.64 eV, ε₁ is negative for one polarisation and positive for another. But to count as hyperbolic it has to be larger in size than ε₂ in both, and no such range is 0.05 eV wide. Within that stretch it comes nearest at 3.23 eV, where ε is −1.3 + 8.3i along b and 1.0 + 6.0i at 21° from c."]}, "run_times": {"this_property": ["r²SCAN single point with independent-particle optics (10 atoms, 490 k-points, 121 bands, k·p interpolation between the k-points): 2.9 min on 4 vCPUs (AMD EPYC)."]}}